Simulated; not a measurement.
{"material": "amorphous SiO₂/largely crystalline HfO₂ with an oxide layer of 75% Pm and 25% Sn", "family": "dipole layers between amorphous silica and largely crystalline hafnia", "design": {"dopant": "Sn", "codopant": "Pm", "share": 75}, "added_cations_1e14_per_cm2": {"Pm": 5.44, "Sn": 1.81}, "method": "Learned potentials made this structure. NEP89 quenched the two films, and PET-MAD relaxed them, and then, with every mass set to 25 u, melted the middle of the stack at 5000 K, held it at 3200 K for 4.5 ps, cooled it to 1400 K in 9 ps and then to 100 K, and relaxed it. r²SCAN in our DFT code at 500 eV (PAW, Γ point, dipole correction) then relaxed it for up to 12 steps, towards 0.12 eV/Å. Atoms tagged 0 stayed where the potentials put them, and those tagged 2 moved as one body. The undoped stacks' and crystalline oxides' values were calculated beforehand in our DFT code, with the same PAW files. A threshold shift is the vacuum step of a blank, which is the same stack with a layer of HfO₂, less this stack's. The learned potential is poor for open 4f shells, so it melted La in place of Pm, and only the DFT relaxation tells the two apart. There Pm is trivalent, with its 4f electrons held in the core, so their levels are left out of the gap.", "check_against_measurements": "This method missed its check: for six elements, differences between mean shifts were 0.32 V off, where 0.25 was allowed and predicting no change gives 0.44. That supports a large change's direction, and not its size. The other quantities are unchecked. No measured shift was compared for Pm. No measured shift was compared for Sn.", "limits": "There is no silicon channel, gate metal or fixed charge, and the layer was put at the interface by hand. The potentials have no explicit long-range electrostatics. PET-MAD's energies favour large dipoles more than r²SCAN's do, so it probably exaggerates differences between layers. The slab's free faces can set its gap. The melt's height is fixed by an assumed volume for each oxide, which the added thickness mostly repeats.", "note": "This is one small glass. Its step scatters from glass to glass by 0.6 to 1.2 V, depending on the layer, so only the mean of many is a prediction. A state's shares are as our DFT code divides it among the atoms, and another division would give other shares.", "caution": "Some of these results are doubtful; see the notes after them.", "zero_of_the_shifts": "The blank only adds HfO₂ to HfO₂, which should shift nothing, yet its vacuum step lies 0.26 ± 0.05 V from that of the stack with no layer, for an unknown cause. So the zero of these shifts is unsure by about that much, and those from the blank were mostly more negative than the measured ones.", "threshold_shift_of_all_cells_V": {"mean": -0.425, "standard_error": 0.08, "cells": 123, "mean_from_the_stack_with_no_layer": -0.168}, "r2SCAN": {"vacuum_step_hafnia_less_silica_eV": -1.36, "slab_gap_eV": 3.842, "highest_filled_state_shares": {"Si": 0.03, "O": 0.95, "Hf": 0.0, "Sn": 0.0, "Pm": 0.01}, "lowest_empty_state_shares": {"Si": 0.05, "O": 0.61, "Hf": 0.03, "Sn": 0.28, "Pm": 0.04}, "threshold_shift_V": -0.423, "largest_force_left_eV_per_angstrom": 0.069, "dopants": {"Pm": {"effective_coordination_number": 5.62, "oxygen_bond_angstrom": 2.374, "share_of_its_oxygens_on_Si": 0.35, "share_of_its_oxygens_on_Hf": 0.65}, "Sn": {"effective_coordination_number": 4.82, "oxygen_bond_angstrom": 2.0, "share_of_its_oxygens_on_Si": 0.5, "share_of_its_oxygens_on_Hf": 0.38}}, "Si_O_Si_bridges": 42, "oxygens_on_one_Si": 12, "O_O_bonds": 0}, "structure_from_the_learned_potentials": {"cell_angstrom": [10.5, 10.5, 30.0], "elements": "Si Si Si O O Si O Si O O O O O Si O Si O Si O O O Si O O Si O O O O O Si Si Si O Si Si O Si O O O O Si O Si O O O O O Si Si O O O Si Si O O O Si O O Si O O O O O O O O O O Hf O Hf Hf Hf O O Hf O O O O O O Hf Hf O Hf Hf O O Hf Hf O O Hf Hf Hf O O O Hf O Hf O Hf Hf O O O O O Hf O O Hf O O O O O O O O O O Hf O O O O O Hf O O Hf O O O Hf O Sn Pm O Pm O Pm Sn O O O O O Pm O O O Pm Pm O O", "tags": "011111111000010101011101111100100011001111100111110000000001000010010111211122221121122112212122121221212111221211121122111121211211222121222221111111111111111111111", "positions_angstrom": [[6.223, 4.49, 6.853], [6.313, 4.448, 9.962], [8.484, 3.091, 11.374], [2.635, 2.988, 10.814], [10.142, 8.178, 14.263], [1.794, 4.361, 11.089], [1.026, 4.837, 9.736], [0.199, 9.45, 13.447], [8.572, 4.222, 12.574], [4.187, 0.811, 6.203], [7.568, 8.087, 6.304], [6.368, 3.982, 8.381], [7.666, 4.291, 6.105], [3.698, 5.018, 15.021], [9.73, 7.758, 7.786], [2.962, 1.534, 11.403], [4.166, 2.169, 8.397], [7.95, 5.413, 13.524], [9.373, 4.705, 8.04], [6.375, 2.122, 13.48], [3.312, 1.531, 12.994], [2.924, 8.61, 13.096], [4.89, 8.663, 6.658], [1.785, 9.626, 13.815], [9.627, 7.11, 15.389], [6.999, 5.917, 10.299], [8.087, 0.102, 17.154], [6.79, 8.716, 10.934], [3.679, 10.112, 8.496], [10.27, 10.38, 7.513], [6.956, 9.332, 9.381], [9.988, 9.17, 8.527], [6.169, 7.696, 7.113], [6.127, 0.39, 8.678], [6.605, 7.117, 11.375], [4.248, 5.484, 11.944], [9.416, 6.224, 5.756], [9.2, 7.764, 6.251], [9.581, 3.271, 10.241], [4.056, 6.267, 16.007], [7.844, 3.242, 20.394], [0.113, 9.239, 11.805], [1.382, 9.464, 10.755], [8.571, 9.499, 9.204], [10.389, 3.931, 9.052], [5.059, 6.895, 11.829], [6.866, 4.782, 14.513], [8.777, 1.634, 11.959], [2.611, 8.647, 11.47], [7.516, 6.742, 12.695], [9.216, 4.729, 6.41], [3.746, 9.859, 6.876], [6.428, 7.874, 8.737], [5.076, 3.48, 6.248], [2.205, 9.547, 6.336], [0.645, 10.102, 6.18], [0.906, 2.618, 6.51], [0.977, 9.071, 9.147], [0.717, 1.18, 5.708], [4.933, 4.51, 10.816], [3.995, 2.358, 6.777], [5.842, 6.102, 6.815], [2.51, 2.918, 6.384], [4.596, 0.791, 9.159], [4.37, 0.951, 10.742], [0.59, 2.769, 8.13], [10.373, 3.712, 5.834], [4.338, 9.302, 13.524], [10.183, 8.895, 5.485], [2.725, 7.277, 13.931], [9.279, 5.747, 14.449], [2.74, 5.622, 11.432], [9.765, 4.66, 22.693], [4.452, 0.776, 20.888], [8.004, 4.714, 19.035], [6.187, 0.691, 18.971], [1.016, 0.524, 22.986], [6.265, 8.433, 24.083], [2.761, 3.186, 24.085], [6.265, 9.907, 22.694], [4.676, 3.228, 20.023], [9.878, 2.255, 20.402], [6.264, 1.934, 22.5], [0.998, 0.79, 20.77], [4.244, 9.36, 17.179], [4.513, 1.89, 24.458], [1.015, 1.895, 24.458], [1.368, 10.166, 16.991], [6.184, 2.0, 20.457], [9.764, 3.188, 24.086], [2.766, 9.91, 22.7], [9.644, 7.221, 20.374], [6.262, 3.185, 24.085], [8.059, 0.728, 20.846], [1.015, 7.143, 24.459], [9.768, 8.437, 24.087], [4.522, 9.896, 19.095], [2.765, 1.937, 22.5], [6.45, 5.952, 18.733], [4.514, 0.523, 22.985], [4.512, 5.771, 22.979], [8.055, 9.977, 19.214], [6.268, 7.183, 22.496], [4.541, 5.971, 20.799], [8.01, 1.89, 24.456], [1.024, 10.155, 18.93], [0.347, 2.53, 16.441], [2.829, 2.28, 20.226], [8.016, 7.14, 24.452], [1.014, 5.776, 22.982], [6.291, 7.291, 20.314], [1.011, 4.337, 24.512], [6.449, 8.714, 18.674], [1.06, 3.338, 20.332], [2.19, 4.432, 15.267], [4.513, 4.331, 24.506], [9.017, 1.965, 17.123], [1.002, 6.402, 20.81], [9.771, 1.939, 22.502], [2.765, 8.435, 24.085], [2.718, 6.242, 18.547], [8.41, 2.305, 15.145], [4.618, 8.444, 20.469], [2.915, 0.823, 18.812], [8.013, 4.332, 24.508], [8.001, 5.909, 20.838], [9.767, 9.909, 22.698], [9.976, 8.856, 19.206], [7.27, 3.328, 17.304], [6.264, 4.657, 22.693], [2.895, 7.134, 20.366], [9.514, 5.99, 18.79], [4.516, 7.138, 24.452], [2.763, 7.186, 22.498], [9.775, 7.189, 22.499], [2.727, 3.266, 18.238], [8.013, 5.772, 22.981], [2.402, 8.833, 19.419], [2.762, 4.659, 22.697], [8.014, 0.521, 22.985], [4.517, 9.58, 24.51], [8.013, 9.581, 24.511], [1.017, 9.585, 24.515], [6.365, 3.064, 15.399], [7.058, 3.213, 10.676], [8.139, 0.946, 13.655], [6.511, 8.986, 16.235], [9.969, 0.274, 13.994], [0.917, 4.746, 17.972], [0.858, 4.025, 12.33], [2.429, 8.0, 16.213], [5.006, 0.644, 13.7], [1.777, 0.544, 10.877], [6.819, 10.065, 14.06], [9.764, 0.931, 18.84], [0.375, 6.641, 16.311], [9.545, 3.388, 18.566], [0.188, 3.701, 14.32], [8.269, 7.575, 16.074], [5.026, 1.288, 15.607], [4.244, 4.914, 13.472], [4.506, 4.851, 18.142], [2.715, 1.6, 16.537], [4.577, 3.848, 15.869], [7.965, 8.447, 20.638]]}, "structure_after_r2SCAN": {"cell_angstrom": [10.5, 10.5, 30.0], "elements": "Si Si Si O O Si O Si O O O O O Si O Si O Si O O O Si O O Si O O O O O Si Si Si O Si Si O Si O O O O Si O Si O O O O O Si Si O O O Si Si O O O Si O O Si O O O O O O O O O O Hf O Hf Hf Hf O O Hf O O O O O O Hf Hf O Hf Hf O O Hf Hf O O Hf Hf Hf O O O Hf O Hf O Hf Hf O O O O O Hf O O Hf O O O O O O O O O O Hf O O O O O Hf O O Hf O O O Hf O Sn Pm O Pm O Pm Sn O O O O O Pm O O O Pm Pm O O", "tags": "011111111000010101011101111100100011001111100111110000000001000010010111211122221121122112212122121221212111221211121122111121211211222121222221111111111111111111111", "positions_angstrom": [[6.223, 4.49, 6.853], [6.299, 4.479, 9.936], [8.452, 3.08, 11.322], [2.679, 3.012, 10.741], [10.117, 8.11, 14.097], [1.805, 4.359, 11.038], [1.018, 4.85, 9.705], [0.17, 9.426, 13.362], [8.59, 4.22, 12.514], [4.187, 0.811, 6.203], [7.568, 8.087, 6.304], [6.368, 3.982, 8.381], [7.666, 4.291, 6.105], [3.635, 4.984, 14.874], [9.73, 7.758, 7.786], [2.934, 1.558, 11.361], [4.166, 2.169, 8.397], [7.907, 5.401, 13.437], [9.373, 4.705, 8.04], [6.326, 2.063, 13.305], [3.242, 1.526, 12.958], [2.889, 8.586, 12.997], [4.89, 8.663, 6.658], [1.756, 9.597, 13.712], [9.615, 7.108, 15.276], [7.002, 5.934, 10.279], [8.044, 0.098, 16.746], [6.771, 8.742, 10.919], [3.679, 10.112, 8.496], [10.27, 10.38, 7.513], [6.953, 9.346, 9.368], [9.988, 9.17, 8.527], [6.169, 7.696, 7.113], [6.127, 0.39, 8.678], [6.593, 7.14, 11.341], [4.215, 5.514, 11.853], [9.416, 6.224, 5.756], [9.2, 7.764, 6.251], [9.544, 3.27, 10.198], [4.025, 6.224, 15.836], [7.824, 3.232, 20.01], [0.089, 9.257, 11.722], [1.374, 9.488, 10.712], [8.571, 9.499, 9.204], [10.389, 3.931, 9.052], [5.049, 6.911, 11.798], [6.765, 4.77, 14.346], [8.737, 1.595, 11.827], [2.604, 8.65, 11.378], [7.523, 6.763, 12.646], [9.216, 4.729, 6.41], [3.746, 9.859, 6.876], [6.428, 7.874, 8.737], [5.076, 3.48, 6.248], [2.205, 9.547, 6.336], [0.645, 10.102, 6.18], [0.906, 2.618, 6.51], [0.977, 9.071, 9.147], [0.717, 1.18, 5.708], [4.881, 4.575, 10.698], [3.995, 2.358, 6.777], [5.842, 6.102, 6.815], [2.51, 2.918, 6.384], [4.596, 0.791, 9.159], [4.362, 0.949, 10.744], [0.59, 2.769, 8.13], [10.373, 3.712, 5.834], [4.309, 9.262, 13.41], [10.183, 8.895, 5.485], [2.694, 7.246, 13.815], [9.214, 5.711, 14.404], [2.7, 5.66, 11.367], [9.725, 4.663, 22.26], [4.416, 0.78, 20.461], [7.96, 4.698, 18.638], [6.157, 0.675, 18.548], [0.976, 0.528, 22.553], [6.225, 8.436, 23.65], [2.721, 3.19, 23.652], [6.225, 9.91, 22.26], [4.656, 3.228, 19.62], [9.856, 2.269, 19.996], [6.225, 1.938, 22.067], [1.006, 0.813, 20.335], [4.283, 9.196, 16.802], [4.473, 1.893, 24.025], [0.975, 1.898, 24.025], [1.393, 10.189, 16.583], [6.159, 1.992, 20.022], [9.725, 3.192, 23.652], [2.726, 9.913, 22.266], [9.616, 7.214, 19.942], [6.222, 3.188, 23.652], [8.02, 0.717, 20.42], [0.975, 7.146, 24.026], [9.728, 8.441, 23.654], [4.503, 9.887, 18.662], [2.725, 1.94, 22.066], [6.39, 5.91, 18.326], [4.475, 0.526, 22.552], [4.473, 5.774, 22.545], [8.054, 9.951, 18.818], [6.228, 7.186, 22.063], [4.484, 5.971, 20.339], [7.971, 1.893, 24.023], [1.014, 10.173, 18.491], [0.352, 2.52, 16.099], [2.798, 2.272, 19.816], [7.976, 7.143, 24.019], [0.974, 5.779, 22.549], [6.261, 7.286, 19.877], [0.971, 4.34, 24.078], [6.444, 8.706, 18.291], [1.022, 3.364, 19.947], [2.124, 4.401, 15.116], [4.474, 4.334, 24.073], [9.008, 1.95, 16.774], [0.964, 6.4, 20.394], [9.731, 1.942, 22.068], [2.726, 8.438, 23.652], [2.637, 6.23, 18.172], [8.394, 2.379, 14.853], [4.583, 8.448, 20.048], [2.916, 0.833, 18.367], [7.973, 4.336, 24.074], [7.955, 5.912, 20.418], [9.727, 9.913, 22.265], [9.974, 8.858, 18.809], [7.225, 3.263, 17.033], [6.224, 4.66, 22.26], [2.848, 7.163, 19.952], [9.485, 5.954, 18.402], [4.476, 7.141, 24.018], [2.724, 7.19, 22.065], [9.736, 7.192, 22.066], [2.671, 3.288, 17.907], [7.974, 5.775, 22.547], [2.375, 8.821, 18.938], [2.722, 4.662, 22.263], [7.975, 0.524, 22.552], [4.477, 9.583, 24.077], [7.974, 9.585, 24.078], [0.977, 9.588, 24.082], [6.275, 3.024, 15.197], [7.005, 3.246, 10.686], [8.107, 0.899, 13.506], [6.508, 8.965, 15.946], [9.901, 0.216, 13.924], [0.896, 4.745, 17.677], [0.872, 3.936, 12.244], [2.451, 7.946, 16.041], [4.959, 0.6, 13.531], [1.763, 0.569, 10.819], [6.777, 10.019, 13.865], [9.738, 0.914, 18.45], [0.402, 6.629, 16.135], [9.536, 3.389, 18.179], [0.097, 3.828, 14.187], [8.265, 7.587, 15.957], [4.93, 1.27, 15.416], [4.192, 4.859, 13.342], [4.412, 4.875, 17.895], [2.642, 1.723, 16.193], [4.504, 3.806, 15.724], [7.945, 8.438, 20.23]]}, "notes_on_the_results": {"known_limit": "Where our DFT code holds a lanthanide's 4f shell in the core, it uses pslibrary's PAW files with an added f projector. That projector was set by agreement with VASP, so a repeat in VASP isn't wholly independent. "}, "run_times": ["melt and quench of 2 cells with the learned potential PET-MAD, 64 runs (165 atoms): 2,199 to 6,314 s each on 4 vCPUs (AMD EPYC, Intel Xeon).", "r²SCAN relaxation in our DFT code, 126 runs (165 atoms): 157 to 1,215 s each on 16 vCPUs (AMD EPYC, Intel Xeon).", "HSE06 single point in our DFT code, 4 runs (165 atoms): 413 to 1,012 s each on 16 vCPUs (AMD EPYC, Intel Xeon)."]}